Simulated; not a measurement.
{"formula": "BaNbF6", "space_group": "R-3m", "property": "electric field gradients and quadrupole couplings", "method": {"name": "r²SCAN", "program": "dft", "known_error": "In our tests on 74 crystals, none a known magnet or with a U, 83 quadrupole couplings lay typically 10% from the measured ones, but small ones can be far off, and in four salts with nearly degenerate d orbitals Fe's Mössbauer splittings were mostly 1.6 to 3 times too large."}, "notes": ["The gradients are for atoms at rest. Vzz is the tensor's principal value of largest size. A coupling is the size of eQVzz/h, for the isotope's tabulated quadrupole moment Q (Stone, IAEA, INDC(NDS)-0833, 2021).", "The gradients are those of the magnetic state, whose order, uneven filling of the orbitals or slight distortion can give a site a gradient or an asymmetry that the structure's symmetry forbids. Where it makes a site's atoms differ, the largest is given. An NQR line leaves out the hyperfine field of that order, which would split it.", "The remaining notes are on the crystal's structure and ground state.", "r²SCAN can choose the wrong magnetic order, or give one to a crystal that really has none."], "caution": "The crystal's structure or ground state is in some doubt; see the notes after the results.", "structure": {"cell": {"a": 6.6, "c": 15.226}, "sites": [["Ba", "3a", 0, 0, 0], ["Nb", "3b", 0, 0, 0.5], ["F", "18h", 0.1464, 0.8536, 0.57]], "relaxed_in": "r²SCAN", "starting_structure": "a calculated one from the Alexandria database"}, "values": {"sites": {"Ba": {"Vzz_1e21_V_per_m2": 1.1, "asymmetry": 0.0, "isotope": "137Ba", "quadrupole_coupling_size_MHz": 6.27, "highest_NQR_line_MHz": 3.14}, "Nb": {"Vzz_1e21_V_per_m2": -13.6, "asymmetry": 0.0, "Vzz_axis": "along c", "isotope": "93Nb", "quadrupole_coupling_size_MHz": 105, "highest_NQR_line_MHz": 17.6}, "F": {"Vzz_1e21_V_per_m2": 5.5, "asymmetry": 0.49}}}, "ground_state": {"method": "r²SCAN", "program": "dft", "energy_above_hull_meV_per_atom": 94, "magnetic_order": "ferromagnetic", "kind_of_order_is_decided_in_this_method": false}, "notes_on_the_results": {"notes": ["By Löwdin's projections, Nb's d orbitals hold 2.86 electrons, and dxy + dx²−y² − (dxz + dyz)/2 − dz² is −0.66, with z along the axis of Vzz. These counts move charge from anions to cations, so they compare only between sites with like neighbours, and to about 0.03 electron. A positive imbalance makes Vzz more positive, but uneven p orbitals, which aren't counted, often outweigh it.", "The remaining notes are on the crystal's structure and ground state.", "The crystal's relaxation began in space group Fm-3m with 8 atoms in the primitive cell, and didn't keep that symmetry.", "Another structure of this formula, one from OQMD in space group C2/m, lies 54 meV per atom below the crystal.", "The magnetic order is undecided, since the lowest states are too close to rank with confidence.", "The gap depends on the order: in r²SCAN and on the same k-points, another state, with opposed spins and no net moment, has a gap that is 0.06 eV wider.", "Without a U, the gap in r²SCAN of a compound with moments on an open d shell can be several times too narrow."]}, "run_times": {"this_property": ["r²SCAN single point with electric field gradients (8 atoms, 6×6×6 k-mesh, spin-polarised): 19 s on 4 vCPUs (AMD EPYC).", "r²SCAN single point (8 atoms, 6×6×6 k-mesh, spin-polarised): 25 s on 4 vCPUs (AMD EPYC).", "Together these used 2.9 vCPU-minutes."]}}